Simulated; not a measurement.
{"formula": "BaSn2S4", "space_group": "Pnma", "property": "Bader charges", "method": {"name": "r²SCAN+rVV10, with Bader's analysis of the density", "program": "our DFT code", "known_error": "In our tests on over 100 crystals, our DFT code's and VASP's mean charges of an element differed by 0.01 e in the median, and by about 0.3 e at most, in perchlorates, where our DFT code's match a calculation with all the electrons."}, "notes": ["Sites are numbered by element in the order of the structure's list, and are given only where an element's atoms differ by 0.05 e or more.", "A Bader charge is not an oxidation state: in a salt it's usually smaller, and in an alloy it also counts how the atoms share the space.", "Our own script averages the atoms' charges, and gives any maximum of the density on a bond between two like atoms of a non-metal or metalloid to those atoms.", "The values leave out spin–orbit coupling.", "The remaining notes are on the crystal's structure and ground state.", "The gap in r²SCAN+rVV10 is typically 20 to 30% too narrow, by our tests."], "values": {"mean_charges_e": {"Ba": 1.54, "Sn": 1.37, "S": -1.07}, "charges_of_unlike_sites_e": {"Sn1": 1.13, "Sn2": 1.6, "S1": -1.04, "S2": -1.03, "S3": -1.1}, "mean_basin_volumes_Å3": {"Ba": 28.7, "Sn": 21.4, "S": 36.4}}, "structure": {"cell": {"a": 14.942, "b": 8.839, "c": 6.649}, "sites": [["Ba", "4c", 0.2287, 0.25, 0.4689], ["Sn", "4a", 0, 0, 0], ["Sn", "4c", 0.419, 0.25, 0.9047], ["S", "4c", 0.0642, 0.25, 0.7548], ["S", "4c", 0.4219, 0.25, 0.2621], ["S", "8d", 0.1563, 0.5375, 0.2546]], "relaxed_in": "r²SCAN+rVV10", "starting_structure": "a calculated one from the Alexandria database"}, "ground_state": {"method": "r²SCAN+rVV10", "program": "our DFT code", "energy_above_hull_meV_per_atom": 102, "magnetic_order": "none"}, "run_times": {"this_property": ["Our DFT code, r²SCAN+rVV10 single point with Bader charges (28 atoms, 48 k-points): 35 s on 16 vCPUs (AMD EPYC)."]}}